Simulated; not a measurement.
{"formula": "CoAlO3", "space_group": "R-3", "property": "spin–orbit splittings at the band edges", "method": {"name": "r²SCAN with spin–orbit coupling", "program": "dft", "known_error": "In our tests on 11 semiconductors with no atom heavier than tellurium, r²SCAN's split-off energies were typically 5% under the measured ones (in Carrier and Wei, arXiv:cond-mat/0403409), while its gaps are usually too narrow, and its spin splittings have had only one test against measurement (Sakano et al., arXiv:1205.3005)."}, "notes": ["The bands, and so the gap, were made self-consistent with spin–orbit coupling, with no atom moved.", "The crystal has an inversion, which with time reversal keeps every level twofold, so no band's spins are split.", "Coordinates of k are in the reciprocal axes of the conventional cell.", "The remaining notes are on the crystal's structure and ground state.", "In a compound of low-spin Fe, Co or Ni without moments, the gap in r²SCAN+U can be too wide as well as too narrow."], "values": {"r²SCAN_gap_without_the_coupling_eV": 2.14, "r²SCAN_gap_with_the_coupling_eV": 2.14, "valence_top_at": "near k = (0.5, −0.27, 1.08)", "conduction_bottom_at": "near k = (0.43, −0.23, 1.06)", "valence_spin_splitting_meV": 0, "valence_spin_splitting_coefficient_α_eV_Å": 0, "conduction_spin_splitting_meV": 0, "conduction_spin_splitting_coefficient_α_eV_Å": 0}, "structure": {"cell": {"a": 4.777, "c": 12.961}, "sites": [["Co", "6c", 0, 0, 0.1556], ["Al", "6c", 0, 0, 0.3537], ["O", "18f", 0.0008, 0.3048, 0.251]], "relaxed_in": "r²SCAN+U (U = 2.3 eV on Co)", "starting_structure": "a calculated one from the Materials Project"}, "ground_state": {"method": "r²SCAN+U", "program": "dft", "energy_above_hull_meV_per_atom": 48, "magnetic_order": "none"}, "notes_on_the_results": {"notes": ["Without the coupling, neither edge is a threefold level that lies clear of the other bands, so no split-off energy is given."]}, "run_times": {"this_property": ["r²SCAN single point, 2 runs (10 atoms): 5 s (100 k-points) and 9 s (448 k-points) on 4 vCPUs (AMD EPYC).", "r²SCAN single point with band energies, 2 runs (10 atoms, 100 k-points): 6 s (bands at 31 k-points) and 11 s (bands at 147 k-points) on 4 vCPUs (AMD EPYC).", "r²SCAN+SOC single point with band energies (10 atoms, 100 k-points, with a search for the band edges over many further k-points): 6 s on 16 vCPUs (AMD EPYC).", "Together these used 3.7 vCPU-minutes."]}}